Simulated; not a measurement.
{"formula": "TlCeMo2O8", "space_group": "P-3m1", "property": "electric field gradients and quadrupole couplings", "method": {"name": "r²SCAN+U (U = 1 eV on Ce and 2.7 eV on Mo)", "program": "dft", "known_error": "In our tests on 74 crystals, none a known magnet or with a U, 83 quadrupole couplings lay typically 10% from the measured ones, but small ones can be far off, and in four salts with nearly degenerate d orbitals Fe's Mössbauer splittings were mostly 1.6 to 3 times too large."}, "notes": ["The gradients are for atoms at rest. Vzz is the tensor's principal value of largest size. A coupling is the size of eQVzz/h, for the isotope's tabulated quadrupole moment Q (Stone, IAEA, INDC(NDS)-0833, 2021). A site's number counts its element's sites in the structure's order.", "Spin–orbit coupling is left out, which can move the gradients at and beside Tl and Ce. In our tests it moved some heavy elements' by next to nothing, and Bi's in Bi₂Se₃ by over half.", "We haven't compared a gradient at Tl with measurement, so the known error doesn't cover it.", "The gradients are those of the magnetic state, whose order, uneven filling of the orbitals or slight distortion can give a site a gradient or an asymmetry that the structure's symmetry forbids. Where it makes a site's atoms differ, the largest is given. An NQR line leaves out the hyperfine field of that order, which would split it.", "The remaining notes are on the crystal's structure and ground state.", "In our tests on UO₂, CeO₂ and CeF₃, the gap in r²SCAN+U was about 1 to 3 eV too narrow (against the measured gaps in Chen and Kaltsoyannis, J. Phys. Chem. C 126, 11426, 2022; Lukens et al., Chemical Science, 2023; and Itoh et al., Journal of Luminescence, 2009).", "r²SCAN+U can choose the wrong magnetic order, or give one to a crystal that really has none."], "caution": "The crystal's structure or ground state is in some doubt; see the notes after the results.", "structure": {"cell": {"a": 6.095, "c": 7.675}, "sites": [["Tl", "1a", 0, 0, 0], ["Ce", "1b", 0, 0, 0.5], ["Mo", "2d", "1/3", "2/3", 0.2269], ["O", "2d", "1/3", "2/3", 0.0028], ["O", "6i", 0.1738, 0.8262, 0.3038]], "relaxed_in": "r²SCAN+U (U = 1 eV on Ce and 2.7 eV on Mo)", "starting_structure": "a calculated one from the Alexandria database"}, "values": {"sites": {"Tl": {"Vzz_1e21_V_per_m2": -10.7, "asymmetry": 0.0}, "Ce": {"Vzz_1e21_V_per_m2": null}, "Mo": {"Vzz_1e21_V_per_m2": 0.0}, "O1": {"Vzz_1e21_V_per_m2": 0.22, "asymmetry": 0.0, "Vzz_axis": "along c (towards a neighbouring Mo)", "isotope": "17O", "quadrupole_coupling_size_MHz": 0.135, "highest_NQR_line_MHz": 0.041}, "O2": {"Vzz_1e21_V_per_m2": 2.31, "asymmetry": 0.18, "Vzz_axis": "towards a neighbouring Mo", "isotope": "17O", "quadrupole_coupling_size_MHz": 1.43, "highest_NQR_line_MHz": 0.427}}}, "ground_state": {"method": "r²SCAN+U", "program": "dft", "energy_above_hull_meV_per_atom": 44, "magnetic_order": "ferromagnetic", "kind_of_order_is_decided_in_this_method": false}, "notes_on_the_results": {"notes": ["In 10²¹ V/m², Vzz comes out as −10.7 (asymmetry 0.00) at Ce. That isn't given as a value, since the f shell may be partly filled, and this calculation can't be relied on for which of its orbitals are filled.", "By Löwdin's projections, O1's p orbital along the axis of Vzz holds 1.54 electrons, and the two across it 1.59 each on average; O2's p orbital along the axis of Vzz holds 1.54 electrons, and the two across it 1.66 each on average. These counts move charge from anions to cations, so they compare only between sites with like neighbours, and to about 0.03 electron. In our tests an imbalance of under 0.2 electron followed the gradient poorly.", "At Mo, Vzz is under 0.005 in size, and is counted as zero.", "The remaining notes are on the crystal's structure and ground state.", "The crystal lies 44 meV per atom above another structure of this formula, one from the Materials Project in space group Pbcn.", "The magnetic order is undecided, since the lowest states are too close to rank with confidence.", "The electrons with a U may settle in several states, and this is the lowest that a search found in this cell."]}, "run_times": {"this_property": ["r²SCAN+U single point with electric field gradients (12 atoms, 144 k-points, spin-polarised): 76 s on 4 vCPUs (Intel Xeon).", "r²SCAN+U single point (12 atoms, 144 k-points, spin-polarised): 60 s on 4 vCPUs (Intel Xeon).", "Together these used 9.1 vCPU-minutes."]}}